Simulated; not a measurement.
{"formula": "CaIrF6", "space_group": "Fm-3m", "property": "Bader charges", "method": {"name": "r²SCAN, with Bader's analysis of the density", "program": "our DFT code", "known_error": "In our tests on over 100 crystals, our DFT code's and VASP's mean charges of an element differed by 0.01 e in the median, and by about 0.3 e at most, in perchlorates, where our DFT code's match a calculation with all the electrons."}, "notes": ["A Bader charge is not an oxidation state: in a salt it's usually smaller, and in an alloy it also counts how the atoms share the space.", "Our own script averages the atoms' charges, and gives any maximum of the density on a bond between two like atoms of a non-metal or metalloid to those atoms.", "The values leave out spin–orbit coupling.", "The remaining notes are on the crystal's structure and ground state.", "The ground state's two gaps alone don't show whether spin–orbit coupling has inverted the bands.", "With spin–orbit coupling a gap in r²SCAN is usually too narrow, unless the bands are inverted, so it needn't be nearer the real one than the gap without.", "The magnetic orders were compared without spin–orbit coupling, which is strong on Ir, and can change which is lowest.", "r²SCAN can choose the wrong magnetic order, or give one to a crystal that really has none."], "caution": "The crystal's structure or ground state is in some doubt; see the notes after the results.", "values": {"mean_charges_e": {"Ca": 1.73, "Ir": 2.24, "F": -0.66}, "mean_basin_volumes_Å3": {"Ca": 12.0, "Ir": 12.2, "F": 16.5}}, "structure": {"cell": {"a": 8.355}, "sites": [["Ca", "4a", 0, 0, 0], ["Ir", "4b", 0.5, 0.5, 0.5], ["F", "24e", 0.2681, 0, 0]], "relaxed_in": "r²SCAN", "starting_structure": "a calculated one from the Alexandria database"}, "ground_state": {"method": "r²SCAN", "program": "our DFT code", "energy_above_hull_meV_per_atom": 14, "magnetic_order": "ferromagnetic", "kind_of_order_is_decided_in_this_method": false}, "notes_on_the_results": {"notes": ["The basins leave out 16% of the cell, where the density is under 0.001 electrons per bohr³.", "The remaining notes are on the crystal's structure and ground state.", "The crystal lies 14 meV per atom above another structure of this formula, one built by analogy with a form of CaRhF₆, in space group R-3.", "The magnetic order is undecided, since the lowest states are too close to rank with confidence.", "The gap depends on the order: in r²SCAN and on the same k-points, another state, with opposed spins and no net moment, has a gap that is 0.08 eV wider.", "A distortion to a lower symmetry shifts atoms by up to 0.04 Å, which is averaged out in the structure that is given.", "Without a U, the gap in r²SCAN of a compound with moments on an open d shell can be several times too narrow.", "Spin–orbit coupling takes the ground state's largest spin moment from 0.51 to 0.03 μB."]}, "run_times": {"this_property": ["Our DFT code, r²SCAN single point with Bader charges (16 atoms, 150 k-points, spin-polarised): 46 s on 4 vCPUs (AMD EPYC)."]}}